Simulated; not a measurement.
{"property": "adsorption energy", "adsorbate": "AlMe3", "adsorbate_name": "trimethylaluminium", "adsorbate_formula": "C3H9Al", "surface": "bare TaC(100)", "series": ["Adsorption of the methylaluminium chlorides on bare TaC(100), changing the number of Cl", "Adsorption of compounds of Al on bare TaC(100), changing the ligands", "Adsorption of the compounds MMe3 on bare TaC(100), changing the central atom M", "Adsorption of AlMe3 on the bare (100) faces of cubic nitrides and carbides, changing the compound"], "definition": "The energy of the slab with one adsorbate, less those of the relaxed clean slab and the free adsorbate, so that a negative one means binding. It has no zero-point, thermal or spin–orbit term.", "method": "Plane-wave PAW DFT, with a dipole correction and Gaussian smearing of 0.2 eV, extrapolated to none. r²SCAN+rVV10 relaxed the slabs at a cutoff of 570 eV with a shifted 3×3 mesh, and their energies are single points with a shifted 4×4 mesh. rev-vdW-DF2 and vdW-DF2 each relaxed the lowest structure and its references again, with no search of its own (so a looser form may be lower in it) and with the slab scaled to its own lattice, at 510 eV (570 for vdW-DF2). The free adsorbate is in a box, at Γ with 0.01 eV of smearing, relaxed from a conformer that the learned potential OrbMol chose. The DFT code's cutoffs are the middle of a smooth edge, and its single points have its search for lower electronic states. The slab's runs have no spin.", "slab": "The slab was cut from the bulk crystal, with 4 atomic layers. The lowest 2 are held at the bulk's places. Its cell has 52 Ta and 52 C, and one adsorbate on one side, which is 0.78 per nm².", "search": "The learned potential PET-MAD with D3 and another learned potential proposed poses from 240 starts and 48 further moves. DFT took a few steps in 7 trials, and went on to relax 2. The search was for the whole molecule, and didn't look for its reactions, whose products may lie much lower. Starts were put in contact, so a barrier may lie between the gas and a structure here.", "known_errors": "Against 5 measured energies of small molecules on RuO₂, IrO₂ and TiN, r²SCAN+rVV10 failed our check. It missed them by 0.47 eV on average (41% of their mean), mostly binding too strongly. The other methods' errors in the energies were 31% in rev-vdW-DF2, 17% in vdW-DF2 and 36% in RPBE. None of those adsorbates had Al. Against the RPA on its own structures, on Cu, Ru, Mo and TiN, r²SCAN+rVV10 bound molecules more strongly by 0.42 eV on average (44%, in 38 cases), and atoms and radicals by 0.45 eV (12%, in 17). rev-vdW-DF2 did so by 21% and 13%. In 70 random cases, two searches that were at least as thorough as this one differed by over 0.05 eV in five (by up to 1.2 eV, or about 50%), and in a sixth only one of them found a minimum with the molecule whole. So a lower structure is missed in a few per cent or more. In 25 cases, 1.3 to 2 times the area moved the energy by 0.02 eV on average (1%), and 0.19 at most. On ten metallic faces two more held layers moved CO's and O's energies by 0.06 eV on average (2%), and by 0.13 at most.", "notes": ["The energies count from a single molecule, but its vapour can be largely dimers or larger clusters, from which it would bind less strongly."], "adsorption_energy_eV": {"r²SCAN+rVV10": -2.21, "rev-vdW-DF2": -1.9, "vdW-DF2": -1.07}, "agreement": "The 3 functionals agree on the sign. They span 1.14 eV, or 52% of r²SCAN+rVV10's value.", "the_same_from_half_of_Al2Me6_eV": {"r²SCAN+rVV10": -1.66, "rev-vdW-DF2": -1.46, "vdW-DF2": -0.86}, "log10_of_the_desorption_rate_per_s": {"about": "Only an estimate, which takes the binding energy for the barrier. Its prefactor of 1e16 per second is assumed, and could be off by two or three powers of ten. Each 0.1 eV of error in the energy is about another, and r²SCAN+rVV10 mostly binds too strongly, so the true rate is probably higher, and may lie outside the range. A reaction may come first.", "150 °C": {"r²SCAN+rVV10": -10, "range_over_the_functionals": [-10, 3]}, "300 °C": {"r²SCAN+rVV10": -3, "range_over_the_functionals": [-3, 7]}}, "in_r²SCAN+rVV10": {"geometry": {"about": "A bond here is a distance within 0.4 Å of the sum of two covalent radii, or 0.3 Å with H.", "binding": "Its Al is bonded to 1 C of the surface; 2 of its C are each bonded to 1 Ta of the surface.", "bonds_to_the_surface": {"adsorbate Al (which had bonds to 3 C) to surface C (which had bonds to 5 Ta)": {"ang": [2.04], "bond_index_ICOBI": [0.55]}, "adsorbate C (which had bonds to 1 Al and 3 H) to surface Ta (which had 5 C among its neighbours)": {"ang": [2.58, 2.58], "bond_index_ICOBI": [0.24, 0.24]}}, "height_of_its_lowest_Al_over_the_outermost_C_and_Ta_ang": 2.11, "its_most_changed_bonds_free_and_adsorbed_ang": {"Al–C": [[1.953, 2.037], [1.953, 2.036], [1.953, 1.969]]}, "angles_free_and_adsorbed_deg": {"at its bonded Al": [[120.0, 120.0, 120.0], [108.2, 108.2, 109.2]]}, "largest_move_in_the_slab_but_for_H_ang": {"Ta": 0.1}, "shortest_distance_to_its_periodic_images_ang": 6.23}, "parts_of_the_energy_eV": {"straining_the_slab": 0.28, "straining_the_adsorbate": 1.06, "between_its_periodic_images_without_the_slab": 0.0, "joining_the_two_in_those_shapes": -3.55}, "rVV10's_term_within_the_whole_eV": -0.53, "bader_charges_e": {"net_on_the_adsorbate's_atoms": 0.1, "at_its_closest_bonds_before_and_after": {"adsorbate Al (which had bonds to 3 C)": [2.35, 2.4], "surface C (which had bonds to 5 Ta)": [-1.88, -2.23], "adsorbate C (which had bonds to 1 Al and 3 H)": [-0.75, -0.78], "surface Ta (which had 5 C among its neighbours)": [1.98, 2.02]}}, "dipole_of_the_free_adsorbate_debye": 0.0, "work_function_clean_and_covered_eV": [3.62, 3.56], "d_band_centre_of_the_clean_site_from_the_fermi_level_eV": {"Ta": 0.38}, "structure": {"about": "In Å, from the slab's nearest atom, with z along the outward normal.", "cell_ang": [[11.354, 0.0, 0.0], [0.0, 11.354, 0.0], [0.0, 0.0, 28.0]], "adsorbate": ["Al -0.34 0.23 2.00", "C 1.01 -0.67 3.10", "H 0.80 -0.53 4.17", "H 2.03 -0.30 2.93", "H 1.06 -1.76 2.94", "C -2.16 -0.55 2.46", "H -1.92 -1.52 2.90", "H -3.17 -0.66 2.03", "H -2.35 0.16 3.28", "C -0.32 2.21 2.46", "H -1.06 2.11 3.27", "H 0.66 2.36 2.90", "H -0.60 3.18 2.03"], "nearest_atoms_of_the_slab": ["C 0.00 0.00 0.00", "Ta -0.45 2.24 -0.11", "Ta -2.25 -0.44 -0.11", "C -0.89 4.40 -0.04", "C -4.40 -0.87 -0.04", "C -1.77 -2.62 -0.04", "C 1.75 2.64 -0.03", "C -2.65 1.77 -0.02", "Ta 2.22 0.44 -0.21", "Ta 0.44 -2.22 -0.21", "C 2.61 -1.74 -0.04", "Ta 1.31 4.84 -0.21", "Ta -3.96 -3.07 -0.21", "Ta -3.09 3.95 -0.21", "Ta -4.84 1.34 -0.20"]}}, "as_the_other_functionals_relaxed_it": {"rev-vdW-DF2": {"lattice_longer_by_percent": 0.2, "bond_from_its_Al_to_C_ang": 2.05}, "vdW-DF2": {"lattice_longer_by_percent": 2.3, "bond_from_its_Al_to_C_ang": 2.1}}, "orbital_levels_from_the_vacuum_eV": {"about": "An empty level within 1.2 eV of the vacuum is left out.", "r²SCAN+rVV10": {"free_adsorbate": {"highest_filled": -6.51}}}, "runs_below": "They are those on the slab with its adsorbate, and any that ran out of memory. The references' had like inputs, and are left out with their warnings. The first steps were stopped after six on purpose, which the DFT code can call a failure.", "run_times": ["run in the DFT code that needed more memory, 10 runs: 50 to 670 s each on 8 vCPUs (AMD EPYC).", "relaxations with a learned potential, and not DFT (117 atoms): 40 s on one shared H100.", "search for poses with the learned potential PET-MAD-S 1.6.0 and D3 (117 atoms): 1,523 s on 16 vCPUs (AMD EPYC).", "r²SCAN+rVV10 first steps from several poses in the DFT code, 2 runs (117 atoms): 2,362 to 2,478 s each on 16 vCPUs (AMD EPYC).", "r²SCAN+rVV10 relaxation (117 atoms): 480 s on 16 vCPUs (AMD EPYC).", "run in the DFT code that needed more memory, 2 runs: 977 to 1,118 s each on 16 vCPUs (AMD EPYC).", "r²SCAN+rVV10 single point (117 atoms): 611 s on 32 vCPUs (AMD EPYC).", "rev-vdW-DF2 relaxation (117 atoms): 392 s on 16 vCPUs (AMD EPYC).", "rev-vdW-DF2 single point (117 atoms): 265 s on 16 vCPUs (AMD EPYC).", "vdW-DF2 relaxation (117 atoms): 963 s on 16 vCPUs (AMD EPYC).", "vdW-DF2 single point (117 atoms): 434 s on 16 vCPUs (AMD EPYC)."]}